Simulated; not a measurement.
{"material": "Pd(001) on Mg₂SiO₄(100) (olivine structure)", "family": "metal films on oxides and halides", "design": {"metal": "Pd(001)", "substrate": "Mg2SiO4(100)"}, "interface": "Pd(001) on Mg₂SiO₄(100) (olivine structure)", "metal_structure": "fcc", "model": "A clean film on a clean face, at 0 K. It is strained to a common cell with at least six of its atoms to a layer, and never to a smaller one or a multiple of that, even where the two lattices match, so it usually meets the face at many different sites. The work of adhesion is the work to part them, or twice the metal's surface energy if that is less. The contact angle follows from it by the Young–Dupré equation.", "method": "r²SCAN+rVV10 with PAW at 450 eV, in the DFT code. The learned potential PET-MAD searched for the face's reconstruction and the film's placing, and DFT relaxed the lowest that it found, with the ceramic's lower half held and the film's outer layers rigid. There is no dipole correction. Each material's crystal and surface energy, and an insulator's band edges, were calculated once beforehand, and aren't among this design's timed runs.", "check_against_measurements": {"summary": "The work of adhesion was compared with published wetting, mostly read at second hand (Harding 1970, Ogino 1973, Li 1992, Gladkikh 2015, and others). Nearly all is of liquid drops, whose works were divided by 0.78, the median ratio of the liquids' measured tensions to the calculated surface energies. On 46 pairs, changes were 0.73 J/m² off, against 0.84 for predicting none, but changes of substrate alone were no better than predicting none, and Fe, Co and Ni on silica came out about 1 J/m² too low. So the least change is supported only for a change of metal. A single contact angle, fitted to all pairs, does better, at 0.60. Pairs that reacted in the laboratory were left out, though some are allowed here, such as Ti on MgO. The angle was not scored, and the height and the barrier are unchecked. Three pairs that were found later, on Y₂O₃ and BaTiO₃, were missed by 0.4 to 0.6 J/m², and leave those figures nearly as they are. Only 16 of the listed crystals were compared, so the rest are unchecked, as are films of Sb, Bi and compounds.", "properties": {"work of adhesion": {"bar": "missed, with an error in a change of 0.73 J/m² where at most 0.45 was allowed, and 73% of signs right where 80% were needed", "least_change_taken_as_resolved": "0.8 J/m²"}}, "failed": {"a work of adhesion's change between two substrates": "an error in a change of 0.68 J/m², against a bar of 0.45 and 0.60 for predicting no change"}}, "work_of_adhesion_J_per_m2": 1.06, "work_to_part_J_per_m2": 1.06, "work_to_part_before_sides_relax_J_per_m2": 1.23, "work_to_part_by_PET_MAD_J_per_m2": 0.68, "given_back_as_sides_relax_J_per_m2": {"film": 0.08, "ceramic": 0.09}, "contact_angle_degrees": 120, "metal_surface_energy_J_per_m2": 2.1, "ceramic_surface_energy_mean_of_both_faces_J_per_m2": 1.37, "first_layer_above_highest_ceramic_atom_angstrom": 2.03, "first_layer_to_nearest_ceramic_atom": {"Pd–Mg": {"least_angstrom": 2.46, "mean_angstrom": 2.95, "film_atoms": 15, "film_atoms_near_the_least": 6, "near_means_within_angstrom": 0.35}, "Pd–O": {"least_angstrom": 2.27, "mean_angstrom": 2.91, "film_atoms": 15, "film_atoms_near_the_least": 6, "near_means_within_angstrom": 0.35}, "Pd–Si": {"least_angstrom": 3.22, "mean_angstrom": 3.86, "film_atoms": 15, "film_atoms_near_the_least": 8, "near_means_within_angstrom": 0.35}}, "in_the_top_angstrom_of_a_cell_of_the_bare_face": "1 Mg, 2 O and 1 Si", "area_angstrom2": 113.0, "film_principal_strains": [0.0203, -0.0249], "angle_as_laid_between_film_shortest_in_plane_bond_and_face_shortest_repeat_degrees": 46.3, "k_mesh": [3, 3, 1], "electron_barrier_with_HSE06_edges_eV": 3.99, "ceramic_HSE06_gap_on_its_mesh_eV": 6.75, "barrier_range_over_the_middle_atoms_eV": 0.27, "barrier_definition": "The bulk's HSE06 conduction edge, lined up on the electrostatic potential at the slab's middle atoms, less the slab's r²SCAN+rVV10 Fermi level. The range is the span of those atoms' line-ups. That span is between single sites of a thin, relaxed slab, and isn't the mean's error. In 173 test designs the innermost atoms alone moved the mean by at most about 0.25 eV.", "bulk_HSE06_and_r2SCAN_edges_seconds_on_16_CPUs": 66, "crystals": ["Mg₂SiO₄ is indexed in Pnma, with a = 10.146 Å, b = 5.956 Å, c = 4.743 Å, as DFT relaxed it. It started from the Crystallography Open Database's entry 9014297, which PET-MAD relaxed first."], "structure_relaxed_by_PET_MAD": {"cell_angstrom": [[-5.956, 9.486, 0.0], [-5.956, -9.486, 0.0], [0.0, 0.0, 28.012]], "elements": ["Mg", "Mg", "Mg", "Mg", "O", "O", "O", "O", "O", "O", "O", "O", "Si", "Si", "Si", "Si", "O", "O", "O", "O", "O", "O", "O", "O", "Mg", "Mg", "Mg", "Mg", "Mg", "Mg", "Mg", "Mg", "O", "O", "O", "O", "O", "O", "O", "O", "Si", "Si", "Si", "Si", "O", "O", "O", "O", "O", "O", "O", "O", "Mg", "Mg", "Mg", "Mg", "Mg", "Mg", "Mg", "Mg", "O", "O", "O", "O", "O", "O", "O", "O", "Si", "Si", "Si", "Si", "O", "O", "O", "O", "O", "O", "O", "O", "Mg", "Mg", "Mg", "Mg", "Mg", "Mg", "Mg", "Mg", "O", "O", "O", "O", "O", "O", "O", "O", "Si", "Si", "Si", "Si", "O", "O", "O", "O", "O", "O", "O", "O", "Mg", "Mg", "Mg", "Mg", "Pd", "Pd", "Pd", "Pd", "Pd", "Pd", "Pd", "Pd", "Pd", "Pd", "Pd", "Pd", "Pd", "Pd", "Pd", "Pd", "Pd", "Pd", "Pd", "Pd", "Pd", "Pd", "Pd", "Pd", "Pd", "Pd", "Pd", "Pd", "Pd", "Pd", "Pd", "Pd", "Pd", "Pd", "Pd", "Pd", "Pd", "Pd", "Pd", "Pd", "Pd", "Pd", "Pd", "Pd", "Pd", "Pd", "Pd", "Pd", "Pd", "Pd", "Pd", "Pd", "Pd", "Pd", "Pd", "Pd", "Pd", "Pd", "Pd", "Pd"], "positions_angstrom": [[-7.447, -2.17, 5.5], [-7.447, -6.914, 5.5], [-7.447, 2.573, 5.5], [-1.492, -2.17, 5.5], [-9.093, -1.334, 5.678], [-3.137, 3.409, 5.678], [-9.093, 3.409, 5.678], [-3.137, -1.334, 5.678], [-5.801, 8.152, 5.678], [-5.801, 3.409, 5.678], [-5.801, -6.078, 5.678], [-5.801, -1.334, 5.678], [-10.425, -1.987, 6.356], [-4.469, 2.757, 6.356], [-4.469, -6.73, 6.356], [-4.469, -1.987, 6.356], [-4.469, 5.909, 6.511], [-4.469, 1.166, 6.511], [-10.424, 1.166, 6.511], [-4.469, -3.578, 6.511], [-7.447, -3.488, 6.859], [-1.491, 1.255, 6.859], [-7.447, 1.255, 6.859], [-7.447, 5.998, 6.859], [-5.908, -4.72, 7.341], [-11.864, 0.024, 7.341], [-5.908, 0.024, 7.341], [-5.908, 4.767, 7.341], [-3.03, 4.767, 7.342], [-3.03, 0.024, 7.342], [-8.986, 0.024, 7.342], [-3.03, -4.72, 7.342], [-10.424, -1.28, 7.875], [-4.469, 3.463, 7.875], [-4.469, -6.024, 7.875], [-4.469, -1.28, 7.875], [-7.446, -1.132, 8.245], [-7.446, -5.875, 8.245], [-7.446, 3.612, 8.245], [-1.491, -1.132, 8.245], [-7.446, -2.739, 8.363], [-1.49, 2.004, 8.363], [-7.446, 2.004, 8.363], [-7.446, 6.748, 8.363], [-8.743, -3.445, 9.05], [-2.788, 1.299, 9.05], [-8.743, 1.299, 9.05], [-2.788, -3.445, 9.05], [-6.149, -3.444, 9.05], [-6.149, -8.188, 9.05], [-6.149, 1.299, 9.05], [-6.149, 6.042, 9.05], [-4.467, 7.074, 9.618], [-4.467, 2.33, 9.618], [-10.422, 2.33, 9.618], [-4.467, -2.413, 9.618], [-7.446, -0.039, 10.222], [-7.444, -4.784, 10.224], [-7.442, 4.703, 10.224], [-1.485, -0.039, 10.223], [-9.123, -1.075, 10.739], [-3.167, 3.666, 10.759], [-9.126, 3.676, 10.736], [-3.17, -1.069, 10.749], [-5.761, 8.412, 10.738], [-5.761, 3.666, 10.757], [-5.757, -5.81, 10.734], [-5.758, -1.069, 10.747], [-10.42, -0.366, 11.439], [-4.464, 4.373, 11.461], [-4.464, -5.098, 11.431], [-4.464, -0.357, 11.448], [-4.463, 5.982, 11.508], [-4.463, 1.251, 11.554], [-10.419, 1.246, 11.498], [-4.463, -3.488, 11.545], [-7.424, -3.666, 11.943], [-1.504, 1.083, 11.938], [-7.421, 1.083, 11.937], [-7.456, 5.82, 11.944], [-5.992, -2.342, 12.48], [-5.965, -7.114, 12.481], [-6.001, 2.396, 12.478], [-5.973, 7.104, 12.465], [-8.908, -2.382, 12.46], [-2.925, 2.397, 12.474], [-8.916, 2.373, 12.478], [-2.933, -2.341, 12.476], [-10.419, -1.129, 12.922], [-4.464, 3.624, 12.954], [-4.464, -5.826, 12.93], [-4.464, -1.084, 12.95], [-7.462, -1.232, 13.29], [-7.412, -5.971, 13.308], [-7.472, 3.516, 13.31], [-1.466, -1.233, 13.291], [-7.448, -4.38, 13.458], [-1.438, 0.355, 13.444], [-7.486, 0.356, 13.443], [-7.431, 5.107, 13.458], [-8.81, -3.76, 14.099], [-2.766, 1.009, 14.172], [-8.837, 1.011, 14.059], [-2.792, -3.678, 14.162], [-6.131, -3.678, 14.16], [-6.042, -8.477, 14.061], [-6.158, 1.01, 14.171], [-6.07, 5.726, 14.099], [-4.462, 4.75, 14.539], [-4.463, 0.135, 14.45], [-10.417, -0.008, 14.478], [-4.462, -4.603, 14.401], [-16.374, 2.805, 16.608], [-14.419, 0.901, 16.477], [-12.39, -0.972, 16.612], [-16.374, 6.663, 16.658], [-18.327, 0.898, 16.478], [-16.373, -1.069, 16.709], [-14.415, -2.921, 16.47], [-18.341, 4.689, 16.582], [-20.358, -0.973, 16.614], [-18.33, -2.92, 16.473], [-16.374, -4.842, 16.871], [-14.404, -6.686, 16.622], [-14.408, 4.69, 16.583], [-18.343, -6.684, 16.621], [-16.375, -8.561, 16.848], [-16.375, 4.702, 18.591], [-14.412, 2.79, 18.556], [-12.473, 0.893, 18.6], [-10.419, -1.009, 18.648], [-18.335, 2.789, 18.556], [-16.373, 0.882, 18.587], [-14.385, -1.027, 18.548], [-12.417, -2.891, 18.564], [-20.275, 0.893, 18.6], [-18.362, -1.027, 18.548], [-16.374, -2.904, 18.651], [-14.336, -4.794, 18.604], [-20.331, -2.891, 18.566], [-18.412, -4.794, 18.604], [-16.374, -6.705, 18.698], [-16.374, 2.788, 20.566], [-14.389, 0.89, 20.566], [-12.404, -1.007, 20.566], [-16.374, 6.582, 20.566], [-18.36, 0.89, 20.566], [-16.374, -1.007, 20.566], [-14.389, -2.904, 20.566], [-18.36, 4.685, 20.566], [-20.345, -1.007, 20.566], [-18.36, -2.904, 20.566], [-16.374, -4.801, 20.566], [-14.389, -6.699, 20.566], [-14.389, 4.685, 20.566], [-18.36, -6.699, 20.566], [-16.374, -8.596, 20.566], [-16.374, 4.685, 22.512], [-14.389, 2.788, 22.512], [-12.404, 0.89, 22.512], [-10.419, -1.007, 22.512], [-18.36, 2.788, 22.512], [-16.374, 0.89, 22.512], [-14.389, -1.007, 22.512], [-12.404, -2.904, 22.512], [-20.345, 0.89, 22.512], [-18.36, -1.007, 22.512], [-16.374, -2.904, 22.512], [-14.389, -4.801, 22.512], [-20.345, -2.904, 22.512], [-18.36, -4.801, 22.512], [-16.374, -6.699, 22.512]]}, "structure_relaxed_by_DFT": {"cell_angstrom": [[-5.956, 9.486, 0.0], [-5.956, -9.486, 0.0], [0.0, 0.0, 28.012]], "elements": ["Mg", "Mg", "Mg", "Mg", "O", "O", "O", "O", "O", "O", "O", "O", "Si", "Si", "Si", "Si", "O", "O", "O", "O", "O", "O", "O", "O", "Mg", "Mg", "Mg", "Mg", "Mg", "Mg", "Mg", "Mg", "O", "O", "O", "O", "O", "O", "O", "O", "Si", "Si", "Si", "Si", "O", "O", "O", "O", "O", "O", "O", "O", "Mg", "Mg", "Mg", "Mg", "Mg", "Mg", "Mg", "Mg", "O", "O", "O", "O", "O", "O", "O", "O", "Si", "Si", "Si", "Si", "O", "O", "O", "O", "O", "O", "O", "O", "Mg", "Mg", "Mg", "Mg", "Mg", "Mg", "Mg", "Mg", "O", "O", "O", "O", "O", "O", "O", "O", "Si", "Si", "Si", "Si", "O", "O", "O", "O", "O", "O", "O", "O", "Mg", "Mg", "Mg", "Mg", "Pd", "Pd", "Pd", "Pd", "Pd", "Pd", "Pd", "Pd", "Pd", "Pd", "Pd", "Pd", "Pd", "Pd", "Pd", "Pd", "Pd", "Pd", "Pd", "Pd", "Pd", "Pd", "Pd", "Pd", "Pd", "Pd", "Pd", "Pd", "Pd", "Pd", "Pd", "Pd", "Pd", "Pd", "Pd", "Pd", "Pd", "Pd", "Pd", "Pd", "Pd", "Pd", "Pd", "Pd", "Pd", "Pd", "Pd", "Pd", "Pd", "Pd", "Pd", "Pd", "Pd", "Pd", "Pd", "Pd", "Pd", "Pd", "Pd", "Pd"], "positions_angstrom": [[-7.447, -2.17, 5.5], [-7.447, -6.914, 5.5], [-7.447, 2.573, 5.5], [-1.492, -2.17, 5.5], [-9.093, -1.334, 5.678], [-3.137, 3.409, 5.678], [-9.093, 3.409, 5.678], [-3.137, -1.334, 5.678], [-5.801, 8.152, 5.678], [-5.801, 3.409, 5.678], [-5.801, -6.078, 5.678], [-5.801, -1.334, 5.678], [-10.425, -1.987, 6.356], [-4.469, 2.757, 6.356], [-4.469, -6.73, 6.356], [-4.469, -1.987, 6.356], [-4.469, 5.909, 6.511], [-4.469, 1.166, 6.511], [-10.424, 1.166, 6.511], [-4.469, -3.578, 6.511], [-7.447, -3.488, 6.859], [-1.491, 1.255, 6.859], [-7.447, 1.255, 6.859], [-7.447, 5.998, 6.859], [-5.908, -4.72, 7.341], [-11.864, 0.024, 7.341], [-5.908, 0.024, 7.341], [-5.908, 4.767, 7.341], [-3.03, 4.767, 7.342], [-3.03, 0.024, 7.342], [-8.986, 0.024, 7.342], [-3.03, -4.72, 7.342], [-10.424, -1.28, 7.875], [-4.469, 3.463, 7.875], [-4.469, -6.024, 7.875], [-4.469, -1.28, 7.875], [-7.446, -1.132, 8.245], [-7.446, -5.875, 8.245], [-7.446, 3.612, 8.245], [-1.491, -1.132, 8.245], [-7.446, -2.739, 8.363], [-1.49, 2.004, 8.363], [-7.446, 2.004, 8.363], [-7.446, 6.748, 8.363], [-8.743, -3.445, 9.05], [-2.788, 1.299, 9.05], [-8.743, 1.299, 9.05], [-2.788, -3.445, 9.05], [-6.149, -3.444, 9.05], [-6.149, -8.188, 9.05], [-6.149, 1.299, 9.05], [-6.149, 6.042, 9.05], [-4.467, 7.074, 9.618], [-4.467, 2.33, 9.618], [-10.422, 2.33, 9.618], [-4.467, -2.413, 9.618], [-7.448, -0.042, 10.186], [-7.447, -4.785, 10.19], [-7.444, 4.702, 10.19], [-1.487, -0.042, 10.186], [-9.122, -1.078, 10.751], [-3.166, 3.669, 10.764], [-9.124, 3.676, 10.748], [-3.168, -1.07, 10.756], [-5.769, 8.409, 10.752], [-5.77, 3.67, 10.764], [-5.767, -5.81, 10.748], [-5.767, -1.07, 10.756], [-10.423, -0.371, 11.437], [-4.468, 4.37, 11.456], [-4.468, -5.103, 11.433], [-4.468, -0.362, 11.444], [-4.468, 5.978, 11.539], [-4.468, 1.246, 11.562], [-10.423, 1.24, 11.512], [-4.468, -3.493, 11.556], [-7.444, -3.673, 11.954], [-1.506, 1.074, 11.935], [-7.429, 1.074, 11.935], [-7.448, 5.813, 11.954], [-6.003, -2.34, 12.456], [-5.972, -7.114, 12.456], [-6.008, 2.394, 12.455], [-5.978, 7.107, 12.46], [-8.913, -2.379, 12.46], [-2.927, 2.394, 12.456], [-8.92, 2.372, 12.457], [-2.932, -2.34, 12.456], [-10.423, -1.133, 12.926], [-4.468, 3.611, 12.945], [-4.468, -5.836, 12.932], [-4.468, -1.097, 12.944], [-7.471, -1.239, 13.304], [-7.412, -5.981, 13.314], [-7.48, 3.506, 13.314], [-1.464, -1.239, 13.304], [-7.45, -4.39, 13.457], [-1.444, 0.354, 13.435], [-7.491, 0.353, 13.436], [-7.44, 5.096, 13.457], [-8.803, -3.788, 14.142], [-2.776, 1.004, 14.161], [-8.832, 1.018, 14.069], [-2.8, -3.674, 14.154], [-6.135, -3.674, 14.153], [-6.058, -8.468, 14.068], [-6.158, 1.004, 14.161], [-6.088, 5.698, 14.141], [-4.467, 4.714, 14.517], [-4.467, 0.115, 14.427], [-10.423, 0.008, 14.452], [-4.467, -4.608, 14.384], [-16.376, 2.829, 16.575], [-14.431, 0.909, 16.418], [-12.401, -0.988, 16.542], [-16.375, 6.666, 16.592], [-18.321, 0.91, 16.419], [-16.376, -1.048, 16.688], [-14.451, -2.918, 16.38], [-18.357, 4.698, 16.498], [-20.35, -0.988, 16.542], [-18.301, -2.918, 16.381], [-16.376, -4.85, 16.831], [-14.415, -6.698, 16.504], [-14.394, 4.698, 16.499], [-18.336, -6.698, 16.504], [-16.375, -8.58, 16.792], [-16.375, 4.712, 18.505], [-14.399, 2.798, 18.472], [-12.478, 0.895, 18.509], [-10.42, -1.015, 18.569], [-18.351, 2.798, 18.472], [-16.375, 0.899, 18.505], [-14.379, -1.025, 18.469], [-12.428, -2.894, 18.482], [-20.273, 0.895, 18.509], [-18.372, -1.025, 18.469], [-16.375, -2.909, 18.561], [-14.33, -4.803, 18.51], [-20.323, -2.894, 18.482], [-18.42, -4.804, 18.51], [-16.375, -6.715, 18.607], [-16.375, 2.787, 20.455], [-14.39, 0.89, 20.455], [-12.404, -1.008, 20.455], [-16.375, 6.582, 20.455], [-18.36, 0.89, 20.455], [-16.375, -1.008, 20.455], [-14.39, -2.905, 20.455], [-18.36, 4.684, 20.455], [-20.345, -1.008, 20.455], [-18.36, -2.905, 20.455], [-16.375, -4.802, 20.455], [-14.39, -6.699, 20.455], [-14.39, 4.684, 20.455], [-18.36, -6.699, 20.455], [-16.375, -8.597, 20.455], [-16.375, 4.684, 22.401], [-14.39, 2.787, 22.401], [-12.404, 0.89, 22.401], [-10.419, -1.008, 22.401], [-18.36, 2.787, 22.401], [-16.375, 0.89, 22.401], [-14.39, -1.008, 22.401], [-12.404, -2.905, 22.401], [-20.345, 0.89, 22.401], [-18.36, -1.008, 22.401], [-16.375, -2.905, 22.401], [-14.39, -4.802, 22.401], [-20.345, -2.905, 22.401], [-18.36, -4.802, 22.401], [-16.375, -6.699, 22.401]]}, "notes_on_the_results": {"warnings": ["The ceramic's top, from which the height is taken, is at its highest Mg, and 0.22 Å above the bare face's. Of the atoms in its outer 1 Å, 3 of 4 Mg have risen by 0.13 to 0.22 Å. The rest have kept their heights within 0.1 Å."]}, "run_times": ["search of a film's placings with PET-MAD (172 atoms): 106 s on 16 vCPUs (AMD EPYC).", "r²SCAN+rVV10 relaxation of a slab, 5 runs (60 to 172 atoms): 108 to 695 s each on 16 vCPUs (AMD EPYC).", "r²SCAN+rVV10 levels of a slab (172 atoms): 154 s on 16 vCPUs (AMD EPYC)."]}